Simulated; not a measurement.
{"formula": "C6H14Mo2N2O8S4Zn", "space_group": "P2_1", "property": "orbital make-up of the electronic states", "method": {"name": "r²SCAN+rVV10, with Löwdin's projections of the states", "program": "our DFT code", "known_error": "In our tests on 61 crystals, our DFT code and VASP agreed within 0.05 eV on a centre and 1 point on a share nine times in ten, but another choice of orbitals often changes a share by 10 to 60% of itself, and typically moves a centre by 0.1 eV, or by 0.3 for an early metal's d and 0.7 for a metal's p."}, "notes": ["Our DFT code projects the states on free atoms' orbitals, made orthogonal by Löwdin's method, and our own script averages over energy, so counts and shares are approximate.", "A shell's centre is the mean energy of the middle 80% of its filled states, over all its element's atoms, and its marks are the means around their 10% and 90% points. Its count includes its share of the bonds, so a formally empty shell has one too.", "What a shell has below the lowest energy that is counted, as in the 2s bands of N, O and F, is left out, so its count can be short.", "In our tests against measurement (in arXiv:1505.05245 and arXiv:2007.11150), r²SCAN put the d states of Zn and Cd 1.6 to 3.2 eV too high.", "Energies are from the valence-band top, and states are counted down to −12 eV, or −17 for Zn 3d. A shell may have gaps between its marks, so its centre is a mean and needn't be a level. Weight in a distant band can pull a mark far out, and the centre too.", "The shares of the highest filled and the lowest empty state are means over any states that are degenerate with them. Those within 0.3 eV can differ, since a flatter band nearby can outweigh that state.", "The rest of the states lies in shells that aren't named, such as most elements' outer s, or in no orbital, as between the atoms. Most metals' empty p shells aren't projected on, so their neighbours' counts and shares take in part of that weight.", "The remaining notes are on the crystal's structure and ground state.", "The gap in r²SCAN+rVV10 is typically 20 to 30% too narrow, by our tests."], "structure": {"cell": {"a": 8.618, "b": 10.259, "c": 9.826, "beta": 108.42}, "sites": [["N", "2a", 0.0172, 0.0015, 0.4853], ["N", "2a", 0.1753, 0.1599, 0.9953], ["H", "2a", 0.0536, 0.4534, 0.7378], ["H", "2a", 0.0796, 0.5645, 0.5354], ["H", "2a", 0.1168, 0.0576, 0.4901], ["H", "2a", 0.1002, 0.0822, 0.992], ["H", "2a", 0.136, 0.7604, 0.3052], ["H", "2a", 0.1632, 0.1853, 0.8916], ["H", "2a", 0.2389, 0.9083, 0.3682], ["H", "2a", 0.3372, 0.3313, 0.4799], ["H", "2a", 0.3439, 0.1351, 0.6538], ["H", "2a", 0.3774, 0.0305, 0.0257], ["H", "2a", 0.4152, 0.7116, 0.8959], ["H", "2a", 0.4296, 0.1261, 0.5328], ["H", "2a", 0.4429, 0.2395, 0.9313], ["H", "2a", 0.4774, 0.4202, 0.581], ["Zn", "2a", 0.4653, 0.8904, 0.6582], ["Mo", "2a", 0.0571, 0.8885, 0.6927], ["Mo", "2a", 0.1124, 0.3304, 0.1116], ["C", "2a", 0.0102, 0.4066, 0.6327], ["C", "2a", 0.1356, 0.3091, 0.6164], ["C", "2a", 0.1512, 0.8381, 0.384], ["C", "2a", 0.3466, 0.122, 0.0678], ["C", "2a", 0.3705, 0.1107, 0.2273], ["C", "2a", 0.4567, 0.2306, 0.045], ["O", "2a", 0, 0.3995, 0.9555], ["O", "2a", 0.135, 0.2925, 0.4867], ["O", "2a", 0.2192, 0.9809, 0.7826], ["O", "2a", 0.2265, 0.2484, 0.7198], ["O", "2a", 0.2855, 0.1907, 0.2737], ["O", "2a", 0.3899, 0.0748, 0.5977], ["O", "2a", 0.4547, 0.3493, 0.5085], ["O", "2a", 0.4738, 0.0341, 0.3021], ["S", "2a", 0.0799, 0.7015, 0.8297], ["S", "2a", 0.1633, 0.5019, 0.2749], ["S", "2a", 0.229, 0.7646, 0.5641], ["S", "2a", 0.3957, 0.3882, 0.1018]], "relaxed_in": "r²SCAN+rVV10", "starting_structure": "a measured one from the Crystallography Open Database"}, "values": {"filled_shells": {"N 2p": {"electrons_per_atom": 3.9, "centre_eV": -5.7, "lower_mark_eV": -8.3, "upper_mark_eV": -2.1}, "H 1s": {"electrons_per_atom": 0.5, "centre_eV": -6.46, "lower_mark_eV": -9.5, "upper_mark_eV": -2.6}, "Zn 3d": {"electrons_per_atom": 10.0, "centre_eV": -5.48, "lower_mark_eV": -6.5, "upper_mark_eV": -3.9}, "Mo 4d": {"electrons_per_atom": 4.3, "centre_eV": -3.05, "lower_mark_eV": -6.6, "upper_mark_eV": -0.1}, "C 2p": {"electrons_per_atom": 2.4, "centre_eV": -5.53, "lower_mark_eV": -8.9, "upper_mark_eV": -2.4}, "O 2p": {"electrons_per_atom": 4.8, "centre_eV": -3.95, "lower_mark_eV": -7.9, "upper_mark_eV": -1.2}, "S 3p": {"electrons_per_atom": 4.5, "centre_eV": -1.9, "lower_mark_eV": -4.8, "upper_mark_eV": -0.4}}, "shares_within_0.3_eV_of_the_valence_band_top_percent": {"Mo 4d": 49, "S 3p": 37, "O 2p": 7, "C 2p": 2, "N 2p": 1, "H 1s": 1, "the rest": 3}, "shares_within_0.3_eV_of_the_conduction_band_bottom_percent": {"Mo 4d": 56, "O 2p": 24, "S 3p": 11, "C 2p": 1, "H 1s": 1, "N 2p": 1, "the rest": 4}, "shares_of_the_highest_filled_state_percent": {"Mo 4d": 68, "S 3p": 23, "C 2p": 1, "O 2p": 1, "H 1s": 1, "N 2p": 1, "the rest": 4}, "shares_of_the_lowest_empty_state_percent": {"Mo 4d": 58, "O 2p": 24, "S 3p": 11, "C 2p": 2, "H 1s": 1, "the rest": 4}}, "ground_state": {"method": "r²SCAN+rVV10", "program": "our DFT code", "energy_above_hull_meV_per_atom": 136, "magnetic_order": "none"}, "run_times": {"this_property": ["Our DFT code, r²SCAN+rVV10 single point with density of states (74 atoms, 3×3×3 k-mesh, 252-point k-mesh for the density of states): 7.8 min on 16 vCPUs (AMD EPYC)."]}}